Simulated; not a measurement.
{"formula": "U4Pt11Ga20", "space_group": "C2/m", "property": "relaxed structure and formation energy", "method": {"name": "r²SCAN", "program": "dft", "known_error": "On compounds of Pa to Cm in our tests, with or without rVV10, it missed over 50 measured formation enthalpies by 0.07 to 0.08 eV per atom and 147 volumes by 2.2% on average. Its competing phases and elements may have used any of our builds. Put on one zero, their energies agreed within 0.13 meV per atom in nine of ten, but about one magnetic run in fifty ended in another state."}, "notes": ["A learned potential took the relaxation's first steps, and DFT finished it. No distortion of lower symmetry was looked for, except any that an order of spins or orbitals brings, so the crystal may be unstable against one.", "The values with spin–orbit coupling rest on a further run, with no atom moved and the spins started along c. All the others leave it out. With Pa to Cm we haven't tested the coupling's effect on the formation energy against measurement, and it can differ much between functionals and between programs.", "The hull is built from a list of measured and predicted phases of these elements, in the same method. Most of those were relaxed by a learned potential and then loosely by DFT, which in a few left the potential's cell as it was.", "In our tests the cohesive energies of 22 transition metals missed by 0.4 eV per atom on average, and a compound carries its elements' errors in proportion.", "In our tests the cohesive energies of Th to Cm missed by up to 1 eV per atom.", "The states at the Fermi level are averaged over about 0.1 eV.", "A label such as U1 counts that element's sites, in the structure's order.", "The formation energy is relative to α-U, fcc Pt and α-Ga.", "Our list of phases has no other structure of this formula, so none was compared.", "A partly filled 5f shell has several states in r²SCAN, and a calculation can end in one that is up to 0.1 eV per atom above the lowest, with another gap and another ranking of the magnetic orders. In our tests, r²SCAN's volumes for metals with moments on uranium ran from 4% too small to 7% too large.", "The moments on uranium are the spins alone, without the orbital moment, which opposes the spin and is usually as large or larger. The real moments on uranium, and their order, may be quite different, and in many such metals they vanish.", "Uranium has no stable isotope, so this crystal is radioactive.", "DFT can miss strong correlation in the 5f bands of uranium, so the real states at the Fermi level may be quite different.", "r²SCAN can give a metal moments that are too large, or that the real one lacks, and can choose the wrong order."], "caution": "Some of these results are doubtful; see the notes after them.", "structure": {"cell": {"a": 21.379, "b": 4.277, "c": 16.086, "beta": 125.07}, "sites": [["U", "4i", 0.2753, 0, 0.6824], ["U", "4i", 0.381, 0, 0.1677], ["Pt", "2a", 0, 0, 0], ["Pt", "4i", 0.0076, 0, 0.6838], ["Pt", "4i", 0.1559, 0, 0.3936], ["Pt", "4i", 0.2615, 0, 0.8928], ["Pt", "4i", 0.3635, 0, 0.3903], ["Pt", "4i", 0.4733, 0, 0.8718], ["Ga", "4i", 0.0436, 0, 0.8746], ["Ga", "4i", 0.1014, 0, 0.5021], ["Ga", "4i", 0.1111, 0, 0.1987], ["Ga", "4i", 0.1362, 0, 0.7041], ["Ga", "4i", 0.1993, 0, 0.9965], ["Ga", "4i", 0.2404, 0, 0.1981], ["Ga", "4i", 0.3006, 0, 0.4938], ["Ga", "4i", 0.3978, 0, 0.9526], ["Ga", "4i", 0.4337, 0, 0.6931], ["Ga", "4i", 0.4931, 0, 0.4123]], "relaxed_in": "r²SCAN", "before_relaxation": {"source": "a calculated one from the Materials Project", "space_group": "C2/m", "cell": {"a": 21.528, "b": 4.186, "c": 16.549, "beta": 124.86}, "sites": [["U", "4i", 0.2747, 0, 0.6803], ["U", "4i", 0.3787, 0, 0.1659], ["Pt", "2a", 0, 0, 0], ["Pt", "4i", 0.0063, 0, 0.6854], ["Pt", "4i", 0.1552, 0, 0.3903], ["Pt", "4i", 0.2586, 0, 0.8891], ["Pt", "4i", 0.3641, 0, 0.3935], ["Pt", "4i", 0.4724, 0, 0.8711], ["Ga", "4i", 0.044, 0, 0.8744], ["Ga", "4i", 0.1023, 0, 0.4979], ["Ga", "4i", 0.1123, 0, 0.198], ["Ga", "4i", 0.1344, 0, 0.7031], ["Ga", "4i", 0.1988, 0, 0.9971], ["Ga", "4i", 0.2444, 0, 0.2054], ["Ga", "4i", 0.2994, 0, 0.4922], ["Ga", "4i", 0.3979, 0, 0.9537], ["Ga", "4i", 0.4347, 0, 0.6986], ["Ga", "4i", 0.493, 0, 0.4139]]}}, "values": {"formation_energy_eV_per_atom": -0.715, "energy_above_hull_meV_per_atom": 0, "cohesive_energy_eV_per_atom": 4.75, "band_gap_eV": 0.0, "states_at_fermi_level_per_eV_per_atom": 0.41, "unenhanced_sommerfeld_coefficient_mJ_per_K2_per_mol_of_atoms": 0.97, "density_g_per_cm3": 12.39, "volume_Å3_per_atom": 17.2, "magnetic_order": "antiferromagnetic", "kind_of_order_is_decided_in_this_method": true, "net_moment_μB_per_formula_unit": 0.0, "formation_energy_with_spin_orbit_eV_per_atom": -0.7, "band_gap_with_spin_orbit_eV": 0.0, "states_at_fermi_level_with_spin_orbit_per_eV_per_atom": 0.46, "dimensions_of_bonding": 3, "is_polar": false, "nearest_neighbours_Å": {"Pt–Ga": 2.49, "U–Ga": 2.97}, "neighbours": {"U1 and U2": "11 Ga at 2.97 to 3.68 Å and 6 Pt at 3.07 to 3.62 Å", "Pt1": "8 Ga (2 at 2.66, 2 at 2.67 and 4 at 2.83 Å) and 4 Pt at 2.79 Å", "Pt2 and Pt3": "7 Ga at 2.52 to 2.71 Å, 1 Pt at 2.96 Å and 2 U at 3.07 to 3.21 Å", "Pt4": "7 Ga at 2.49 to 2.66 Å and 2 U at 3.38 Å", "Pt5": "8 Ga at 2.58 to 2.88 Å and 2 U at 3.28 Å", "Pt6": "7 Ga at 2.49 to 2.60 Å and 2 Pt at 2.79 Å", "Ga1": "4 Pt (2 at 2.60, 1 at 2.66 and 1 at 2.70 Å), 4 Ga (1 at 2.72, 1 at 2.80 and 2 at 3.14 Å) and 2 U at 2.98 Å", "Ga2": "4 Pt (1 at 2.52, 2 at 2.58 and 1 at 2.60 Å), 5 Ga (2 at 2.86, 1 at 2.89 and 2 at 2.97 Å) and 1 U at 3.14 Å", "Ga3": "4 Pt (2 at 2.60, 1 at 2.67 and 1 at 2.70 Å), 6 Ga (2 at 2.77 to 2.80 and 4 at 3.16 to 3.23 Å) and 2 U at 2.97 Å", "Ga4 and Ga7": "4 Pt at 2.54 to 2.67 Å, 5 Ga at 2.81 to 3.13 Å and 3 U at 3.14 to 3.37 Å", "Ga5": "3 Pt (2 at 2.59 and 1 at 2.66 Å), 4 Ga (1 at 2.72, 1 at 2.83 and 2 at 3.00 Å) and 3 U (2 at 3.05 and 1 at 3.22 Å)", "Ga6": "3 Pt (2 at 2.58 and 1 at 2.67 Å), 6 Ga at 2.77 to 3.31 Å and 3 U (2 at 3.02 and 1 at 3.31 Å)", "Ga8": "5 Pt at 2.49 to 2.83 Å, 8 Ga at 3.14 to 3.39 Å and 2 U at 3.56 and 3.68 Å", "Ga9": "5 Pt (1 at 2.49, 2 at 2.67 and 2 at 2.71 Å), 6 Ga at 2.81 to 3.28 Å and 2 U at 3.24 and 3.29 Å", "Ga10": "4 Pt (1 at 2.58, 2 at 2.63 and 1 at 2.88 Å), 6 Ga at 2.66 to 3.13 Å and 1 U at 3.22 Å"}, "lowest_mixture_of_other_formulas": [{"formula": "UPt2Ga4", "space_group": "Pnma", "share_of_atoms": 0.8, "formation_energy_eV_per_atom": -0.725, "structure_is_from": "Alexandria"}, {"formula": "PtGa", "space_group": "P6_3/mmc", "share_of_atoms": 0.114, "formation_energy_eV_per_atom": -0.708, "structure_is_from": "Alexandria"}, {"formula": "PtGa2", "space_group": "Fm-3m", "share_of_atoms": 0.086, "formation_energy_eV_per_atom": -0.63, "structure_is_from": "the Materials Project"}], "energy_above_that_mixture_meV_per_atom": -1}, "notes_on_the_results": {"notes": ["The relaxed crystal is itself among the listed phases, one from the Materials Project, and the Materials Project or the COD lists a sample in its space group.", "Relaxing the crystal in its magnetic order failed or led to another order, so its structure is not its own minimum."]}, "run_times": {"relaxation_and_ground_state": ["The learned potential PET-OMat, first guess at the structure, which DFT may not use (35 atoms): 10 s on 4 vCPUs (AMD EPYC).", "r²SCAN single point, 18 runs (spin-polarised): from 3.9 min (35 atoms, 24 k-points) to 26 min (70 atoms, 40 k-points, light settings) on 16 vCPUs, summing to 3.0 h.", "r²SCAN relaxation (35 atoms, 81 k-points, spin-polarised, 6 steps): 24 min on 16 vCPUs (Intel Xeon).", "r²SCAN single point, 9 runs: from 44 s (35 atoms, 80 k-points, light settings) to 18 min (70 atoms, 90 k-points, spin-polarised) on 16 vCPUs, summing to 54 min.", "r²SCAN relaxation, with its SCF unconverged, 2 runs (70 atoms, 40 k-points, spin-polarised): 32 to 55 min each on 16 vCPUs (AMD EPYC).", "r²SCAN relaxation, out of memory (70 atoms, 40 k-points, spin-polarised): 7 s on 32 vCPUs (Intel Xeon).", "r²SCAN single point with band energies (70 atoms, 90 k-points, bands at 100 k-points, spin-polarised): 9.5 min on 16 vCPUs (AMD EPYC).", "r²SCAN single point with density of states (70 atoms, 18 k-points, 144-point k-mesh for the density of states, spin-polarised): 3.0 min on 16 vCPUs (AMD EPYC).", "r²SCAN+SOC single point with density of states (70 atoms, 18 k-points, 144-point k-mesh for the density of states): 50 min on 16 vCPUs (Intel Xeon).", "Together these used 109 vCPU-hours."]}}